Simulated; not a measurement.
{"formula": "CsMgInF6", "space_group": "Imma", "property": "electric field gradients and quadrupole couplings", "method": {"name": "r²SCAN", "program": "dft", "known_error": "In our tests on 74 crystals, 83 quadrupole couplings of various elements lay typically 10% from the measured ones, and within 25% four times in five, though small ones can be far off."}, "notes": ["The gradients are for atoms at rest. Vzz is the tensor's principal value of largest size. A coupling is the size of eQVzz/h, for the isotope's tabulated quadrupole moment Q (Stone, IAEA, INDC(NDS)-0833, 2021). A site's number counts its element's sites in the structure's order.", "Spin–orbit coupling is left out, which can move the gradients at and beside In. In our tests it moved some heavy elements' by next to nothing, and Bi's in Bi₂Se₃ by over half.", "The remaining notes are on the crystal's structure and ground state.", "The gap of a halide in r²SCAN is typically 25 to 35% too narrow, by our tests."], "structure": {"cell": {"a": 7.405, "b": 7.711, "c": 10.607}, "sites": [["Cs", "4e", 0, 0.25, 0.5924], ["Mg", "4c", 0.25, 0.25, 0.25], ["In", "4a", 0, 0, 0], ["F", "4e", 0, 0.25, 0.3007], ["F", "4e", 0, 0.25, 0.9172], ["F", "16j", 0.206, 0.0658, 0.1208]], "relaxed_in": "r²SCAN", "starting_structure": "a calculated one from the Materials Project"}, "values": {"sites": {"Cs": {"Vzz_1e21_V_per_m2": -1.77, "asymmetry": 0.02, "isotope": "133Cs", "quadrupole_coupling_size_MHz": 0.147, "highest_NQR_line_MHz": 0.032}, "Mg": {"Vzz_1e21_V_per_m2": -1.55, "asymmetry": 0.02, "isotope": "25Mg", "quadrupole_coupling_size_MHz": 7.44, "highest_NQR_line_MHz": 2.23}, "In": {"Vzz_1e21_V_per_m2": 7.33, "asymmetry": 0.71, "Vzz_axis": "towards a neighbouring F", "isotope": "115In", "quadrupole_coupling_size_MHz": 137, "highest_NQR_line_MHz": 21.9}, "F1": {"Vzz_1e21_V_per_m2": 3.75, "asymmetry": 0.43}, "F2": {"Vzz_1e21_V_per_m2": 8.25, "asymmetry": 0.5}, "F3": {"Vzz_1e21_V_per_m2": 7.98, "asymmetry": 0.26}}}, "ground_state": {"method": "r²SCAN", "program": "dft", "energy_above_hull_meV_per_atom": 0, "magnetic_order": "none"}, "notes_on_the_results": {"notes": ["By Löwdin's projections, In's p orbital along the axis of Vzz holds 0.32 electrons, and the two across it 0.33 each on average. These counts move charge from anions to cations, so they compare only between sites with like neighbours, and to about 0.03 electron. In our tests an imbalance of under 0.2 electron followed the gradient poorly."]}, "run_times": {"this_property": ["r²SCAN single point with electric field gradients (18 atoms, 5×5×5 k-mesh): 10 s on 4 vCPUs (AMD EPYC).", "r²SCAN single point (18 atoms, 5×5×5 k-mesh): 16 s on 4 vCPUs (AMD EPYC).", "Together these used 1.7 vCPU-minutes."]}}